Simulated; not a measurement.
{"material": "amorphous Si₈₁P₁₉ oxide", "family": "silicate glasses and oxynitrides", "design": {"base": "Si", "second": "P", "second_percent": 19, "third": null, "third_percent": 0, "fourth": null, "fourth_percent": 0, "nitrogen": 0}, "nominal_atomic_percent": {"O": 67.69, "P": 6.14, "Si": 26.17}, "method": "One cell of this glass, which learned potentials quenched from the melt and DFT then relaxed. One cell's values scatter about the glass's. Springs kept the hot anions from pairing. So fast a quench leaves more disorder than a real glass has, and the composition may really crystallise or unmix. VASP then calculated the cells in r²SCAN+rVV10 at one k-point, without spin. A learned potential proposes how the ions follow a strain or a field, and directions in which it slides are pinned. That can leave one cell's modulus a fifth too high. The moduli are Voigt's averages, an upper bound. Neighbours are counted within 1.32 times the cation's usual distance to its three nearest anions, and their means are over the cations. The mean bond length averages each kind of bond's median. The formation energy is from the elements' crystals and molecules, with no correction. The electrons' responses are plain r²SCAN's. The spectrum is of independent electrons on a finer mesh, with the empty bands raised by HSE06's shift. Tauc's line is fitted where α is 30,000 to 200,000 per cm, and no gap is given where it ends well below the cells' lowest transitions. The index is at 633 nm, from ε∞ in a finite field, with that spectrum's dispersion.", "check_against_measurements": {"summary": "Against measurements on dense films and bulk glasses of oxides and oxynitrides, this method's mean error, and its root-mean-square error in a change, were: density 1% low and 5% (45 cases); Young's modulus 18% low and 21% (29 cases); index 1% high and 3% (34 cases); dielectric constant κ 3% low and 37% (76 cases); Tauc gap 13% low and 23% (31 cases, and 1 with no value). Over amorphous materials of all sorts, they were 1% high and 2% for 50 bond lengths, and 1% high and 13% for 53 coordination numbers. No formation energy or thermal conductivity was compared.", "properties": {"density": {"bar": "met", "least_change_taken_as_resolved": "12%"}, "Young's modulus": {"bar": "missed, with an error in a change of 21% (23% among films), against a bar of 11% and 64% for predicting no change", "least_change_taken_as_resolved": "26%"}, "refractive index": {"bar": "missed, with an error in a change of 4.1% among films, against a bar of 3.5% and 19% for predicting no change", "least_change_taken_as_resolved": "7%"}, "dielectric constant κ": {"bar": "missed, with an error in a change of 37% (45% among films), against a bar of 15% and 90% for predicting no change", "least_change_taken_as_resolved": "45%"}, "Tauc gap": {"bar": "missed, with an error in a change of 23%, against a bar of 9% and 39% for predicting no change", "least_change_taken_as_resolved": "26%"}, "mean bond length": {"bar": "missed, with an error in a change of 2.7% among films, against a bar of 2% and 22% for predicting no change", "least_change_taken_as_resolved": "4%"}, "mean coordination number": {"bar": "missed, with an error in a change of 13% (15% among films), against a bar of 10% and 69% for predicting no change", "least_change_taken_as_resolved": "17%"}}}, "atoms_in_the_cell": {"O": 67, "P": 6, "Si": 26}, "density_g_per_cm3": 2.35, "youngs_modulus_gpa": 68.925, "mean_coordination": 4.0, "mean_bond_length_angstrom": 1.606, "formation_energy_ev_per_atom": -2.848, "bulk_modulus_gpa": 36.856, "shear_modulus_gpa": 29.001, "failures": [], "structure_from_the_learned_potential": {"cubic_cell_side_angstrom": 11.206, "positions_angstrom": {"O": [[9.261, 8.12, 10.105], [3.31, 9.025, 0.448], [5.783, 9.314, 7.372], [10.104, 7.744, 1.282], [9.783, 8.709, 7.448], [9.424, 0.105, 7.218], [10.786, 9.99, 5.374], [1.878, 8.271, 8.374], [8.364, 5.136, 1.616], [8.879, 1.888, 8.831], [7.508, 4.197, 3.96], [11.194, 1.081, 2.061], [3.298, 10.316, 7.523], [2.095, 3.357, 0.291], [4.606, 2.007, 9.382], [10.083, 3.3, 1.039], [5.696, 8.705, 1.703], [3.082, 4.064, 4.915], [0.042, 9.005, 2.966], [4.559, 2.076, 4.166], [8.221, 3.842, 10.411], [7.466, 7.301, 7.839], [7.02, 1.746, 4.873], [3.392, 8.602, 2.976], [4.779, 4.566, 8.508], [0.242, 6.121, 8.316], [6.989, 0.508, 7.883], [4.407, 11.184, 10.934], [6.209, 6.272, 11.034], [1.509, 10.895, 3.789], [10.013, 5.641, 10.903], [0.629, 10.446, 7.739], [6.703, 8.866, 9.715], [4.205, 8.909, 5.449], [2.075, 10.488, 9.897], [8.695, 10.666, 9.502], [9.756, 7.188, 3.648], [8.758, 1.062, 1.054], [7.98, 9.585, 0.607], [3.58, 3.852, 2.356], [0.787, 6.566, 2.578], [8.188, 8.083, 5.504], [2.678, 6.058, 9.461], [9.213, 2.217, 3.37], [4.336, 2.188, 0.75], [6.446, 1.344, 11.029], [2.083, 2.069, 3.272], [9.76, 4.312, 8.363], [7.211, 6.707, 3.467], [9.556, 6.171, 6.736], [4.882, 7.196, 8.565], [0.171, 4.425, 6.397], [3.143, 5.883, 6.954], [0.608, 7.453, 10.488], [6.546, 11.127, 2.081], [6.887, 2.44, 2.247], [2.268, 0.143, 1.28], [5.813, 5.101, 2.067], [5.373, 4.97, 6.03], [7.911, 9.161, 3.154], [5.237, 2.523, 6.712], [4.357, 4.569, 0.136], [3.683, 6.544, 4.515], [4.114, 6.7, 1.267], [7.217, 3.844, 7.864], [1.712, 8.477, 4.949], [5.074, 0.093, 5.771]], "P": [[3.423, 3.498, 0.85], [4.919, 1.425, 10.667], [8.372, 0.486, 8.329], [10.893, 7.519, 2.613], [10.615, 5.182, 7.37], [5.229, 5.732, 0.762]], "Si": [[8.445, 3.478, 8.845], [10.478, 10.092, 6.957], [4.145, 8.291, 1.605], [10.294, 7.217, 10.96], [3.31, 2.994, 3.737], [7.014, 9.597, 1.886], [7.269, 5.265, 2.778], [2.002, 9.885, 8.387], [2.93, 10.537, 0.052], [8.755, 7.57, 6.918], [9.163, 4.461, 0.385], [6.172, 8.131, 8.378], [4.58, 10.001, 6.567], [8.268, 7.811, 3.941], [9.861, 1.937, 1.887], [3.825, 5.342, 5.583], [1.478, 0.754, 2.568], [5.685, 3.946, 7.31], [7.669, 2.611, 3.682], [8.151, 9.294, 10.252], [3.233, 8.09, 4.495], [0.734, 9.601, 4.318], [7.165, 1.178, 1.283], [5.484, 1.595, 5.425], [3.901, 5.917, 8.403], [1.369, 6.954, 9.153]]}}, "structure_relaxed_by_dft": {"cubic_cell_side_angstrom": 11.199, "positions_angstrom": {"O": [[9.253, 8.13, 10.104], [3.333, 9.028, 0.427], [5.775, 9.295, 7.375], [10.079, 7.72, 1.295], [9.763, 8.697, 7.446], [9.407, 0.095, 7.214], [10.767, 9.964, 5.36], [1.882, 8.26, 8.372], [8.352, 5.13, 1.609], [8.865, 1.882, 8.811], [7.487, 4.207, 3.962], [11.198, 1.084, 2.059], [3.293, 10.303, 7.504], [2.102, 3.306, 0.312], [4.635, 2.053, 9.385], [10.093, 3.309, 1.036], [5.703, 8.698, 1.703], [3.074, 4.06, 4.919], [0.051, 8.976, 2.955], [4.58, 2.087, 4.17], [8.226, 3.834, 10.4], [7.449, 7.285, 7.861], [7.036, 1.744, 4.876], [3.388, 8.591, 2.961], [4.778, 4.572, 8.503], [0.219, 6.139, 8.313], [6.977, 0.5, 7.872], [4.402, 0.0, 10.893], [6.202, 6.233, 11.003], [1.508, 10.874, 3.778], [10.001, 5.645, 10.884], [0.621, 10.423, 7.725], [6.689, 8.866, 9.73], [4.213, 8.906, 5.431], [2.07, 10.486, 9.88], [8.678, 10.669, 9.495], [9.737, 7.195, 3.663], [8.76, 1.069, 1.06], [7.979, 9.601, 0.617], [3.592, 3.839, 2.36], [0.755, 6.53, 2.587], [8.151, 8.062, 5.515], [2.658, 6.035, 9.464], [9.217, 2.236, 3.366], [4.362, 2.188, 0.755], [6.455, 1.336, 11.02], [2.104, 2.051, 3.276], [9.772, 4.296, 8.338], [7.195, 6.718, 3.441], [9.533, 6.158, 6.742], [4.857, 7.201, 8.597], [0.189, 4.462, 6.381], [3.144, 5.89, 6.952], [0.605, 7.458, 10.493], [6.533, 11.135, 2.086], [6.889, 2.453, 2.245], [2.281, 0.142, 1.272], [5.8, 5.1, 2.055], [5.371, 4.969, 6.026], [7.908, 9.175, 3.168], [5.251, 2.521, 6.715], [4.334, 4.562, 0.141], [3.69, 6.538, 4.508], [4.12, 6.701, 1.241], [7.22, 3.852, 7.858], [1.714, 8.462, 4.948], [5.079, 0.09, 5.765]], "P": [[3.429, 3.478, 0.861], [4.934, 1.439, 10.655], [8.358, 0.484, 8.319], [10.869, 7.494, 2.621], [10.611, 5.19, 7.361], [5.222, 5.719, 0.747]], "Si": [[8.451, 3.477, 8.831], [10.46, 10.076, 6.944], [4.151, 8.289, 1.593], [10.28, 7.221, 10.959], [3.317, 2.989, 3.745], [7.011, 9.605, 1.897], [7.255, 5.268, 2.768], [1.999, 9.876, 8.372], [2.936, 10.538, 0.036], [8.73, 7.555, 6.927], [9.162, 4.462, 0.38], [6.156, 8.122, 8.397], [4.585, 9.99, 6.558], [8.246, 7.815, 3.949], [9.869, 1.948, 1.886], [3.821, 5.341, 5.582], [1.488, 0.747, 2.563], [5.686, 3.947, 7.311], [7.672, 2.621, 3.685], [8.141, 9.303, 10.256], [3.236, 8.083, 4.484], [0.732, 9.581, 4.31], [7.167, 1.187, 1.287], [5.499, 1.591, 5.429], [3.888, 5.916, 8.409], [1.359, 6.949, 9.156]]}}, "run_times": ["melt and quench on the learned potential PET-MAD-S 1.6, 6 runs (99 atoms): 4,396 to 11,660 s each on 4 vCPUs (AMD EPYC, Intel Xeon).", "r²SCAN+rVV10 relaxation in VASP, 6 runs (99 atoms): 253 to 893 s each on 16 vCPUs (AMD EPYC, Intel Xeon).", "r²SCAN response to a field in VASP, 4 runs (99 atoms): 623 to 1,872 s each on 16 vCPUs (AMD EPYC, Intel Xeon).", "r²SCAN response to a field in VASP (again, by damped steps, as the Born charges had missed their sum rule), 4 runs (99 atoms): 1,149 to 2,749 s each on 16 vCPUs (AMD EPYC, Intel Xeon).", "r²SCAN+rVV10 force constants in VASP, 4 runs (99 atoms): 405 to 926 s each on 16 vCPUs (AMD EPYC, Intel Xeon).", "r²SCAN+rVV10 elastic constants in VASP, 6 runs (99 atoms): 726 to 920 s each on 16 vCPUs (AMD EPYC, Intel Xeon).", "HSE06 levels in VASP, 4 runs (99 atoms): 120 to 220 s each on 16 vCPUs (AMD EPYC, Intel Xeon).", "r²SCAN optical spectrum in VASP, 4 runs (99 atoms): 397 to 536 s each on 16 vCPUs (AMD EPYC, Intel Xeon)."]}